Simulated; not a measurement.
{"formula": "Gd(SH)3", "space_group": "P6_3/m", "property": "band gap", "method": {"name": "HSE06, without phonons or spin–orbit coupling", "program": "dft", "known_error": "In our tests on 150 semiconductors to which it gave 1 to 4 eV, HSE06 missed the measured gap by 0.3 eV on average, and was up to about 1 eV too narrow in ionic ones."}, "notes": ["HSE06 with spin–orbit coupling isn't set up here for magnets.", "The remaining notes are on the crystal's structure and ground state.", "r²SCAN can choose the wrong magnetic order, or give one to a crystal that really has none."], "structure": {"cell": {"a": 7.863, "c": 4.216}, "sites": [["Gd", "2c", "1/3", "2/3", 0.25], ["H", "6h", 0.2499, 0.1128, 0.25], ["S", "6h", 0.405, 0.0851, 0.25]], "relaxed_in": "r²SCAN", "starting_structure": "a calculated one, made by putting other elements into a structure from the Materials Project or the Crystallography Open Database and relaxing it with the learned potential PET-OMat"}, "values": {"band_gap_eV": 3.0, "gap_type": "direct", "valence_top_at": "Γ", "conduction_bottom_at": "Γ", "least_direct_gap_eV": 3.0, "band_gap_with_spin_orbit_eV": null}, "ground_state": {"method": "r²SCAN", "program": "dft", "energy_above_hull_meV_per_atom": 6, "band_gap_eV": 2.39, "magnetic_order": "ferromagnetic"}, "notes_on_the_results": {"notes": ["Both edges belong to the majority spin."]}, "run_times": {"this_property": ["HSE06 single point with band energies (14 atoms, 45 k-points, bands at 5 k-points, spin-polarised): 40 s on 16 vCPUs (Intel Xeon)."]}}